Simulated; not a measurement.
{"formula": "ZrIn2Al", "space_group": "I4/mmm", "property": "relaxed structure and formation energy", "method": {"name": "r²SCAN", "program": "dft", "known_error": "On alloys and other crystals with few anions or none in our tests, it missed measured formation enthalpies by 0.05 eV per atom and volumes by 1.5% on average. Its competing phases and elements may have used any of our builds. Put on one zero, their energies agreed within 0.13 meV per atom in nine of ten, but about one magnetic run in fifty ended in another state."}, "notes": ["A learned potential took the relaxation's first steps, and DFT finished it. No distortion of lower symmetry was looked for, except any that an order of spins or orbitals brings, so the crystal may be unstable against one.", "The hull is built from a list of measured and predicted phases of these elements, in the same method. Most of those were relaxed by a learned potential and then loosely by DFT, which in a few left the potential's cell as it was.", "In our tests the cohesive energies of 22 transition metals missed by 0.4 eV per atom on average, and a compound carries its elements' errors in proportion.", "The states at the Fermi level are averaged over about 0.1 eV.", "The formation energy is relative to ω-Zr (lower in r²SCAN than its usual form), tetragonal In and fcc Al.", "Our list of phases has no other structure of this formula, so none was compared."], "structure": {"cell": {"a": 4.138, "c": 9.642}, "sites": [["Zr", "2a", 0, 0, 0], ["In", "4d", 0, 0.5, 0.25], ["Al", "2b", 0, 0, 0.5]], "relaxed_in": "r²SCAN", "before_relaxation": {"source": "a calculated one from the Alexandria database", "space_group": "I4/mmm", "cell": {"a": 4.166, "c": 9.669}, "sites": [["Zr", "2a", 0, 0, 0], ["In", "4d", 0, 0.5, 0.25], ["Al", "2b", 0, 0, 0.5]]}}, "values": {"formation_energy_eV_per_atom": -0.349, "energy_above_hull_meV_per_atom": 54, "cohesive_energy_eV_per_atom": 3.87, "band_gap_eV": 0.0, "states_at_fermi_level_per_eV_per_atom": 0.3, "unenhanced_sommerfeld_coefficient_mJ_per_K2_per_mol_of_atoms": 0.71, "density_g_per_cm3": 7.0, "volume_Å3_per_atom": 20.64, "magnetic_order": "none", "dimensions_of_bonding": 3, "is_polar": false, "nearest_neighbours_Å": {"In–In": 2.93, "Zr–Al": 2.93}, "neighbours": {"Zr": "4 Al at 2.93 Å and 8 In at 3.18 Å [cuboctahedron]", "In": "4 In at 2.93 Å, 4 Zr at 3.18 Å and 4 Al at 3.18 Å [cuboctahedron]", "Al": "4 Zr at 2.93 Å and 8 In at 3.18 Å [cuboctahedron]"}, "lowest_mixture_of_other_formulas": [{"formula": "ZrAl2", "space_group": "P6_3/mmc", "share_of_atoms": 0.375, "formation_energy_eV_per_atom": -0.607, "structure_is_from": "the Materials Project"}, {"formula": "ZrIn3", "space_group": "I4/mmm", "share_of_atoms": 0.333, "formation_energy_eV_per_atom": -0.335, "structure_is_from": "the Materials Project"}, {"formula": "ZrIn6", "space_group": "P6_3/mmc", "share_of_atoms": 0.292, "formation_energy_eV_per_atom": -0.219, "structure_is_from": "our own calculations"}], "energy_above_that_mixture_meV_per_atom": 54}, "notes_on_the_results": {"notes": ["No lower state came from starting with parallel or opposed spins."]}, "run_times": {"relaxation_and_ground_state": ["The learned potential PET-MAD, first guess at the structure, which DFT may not use (4 atoms): 11 s on 4 vCPUs (Intel Xeon).", "r²SCAN single point, 9 runs: from 4 s (4 atoms, 512 k-points, light settings) to 18 s (8 atoms, 216 k-points, spin-polarised, light settings) on 4 vCPUs (Intel Xeon), summing to 81 s.", "r²SCAN single point (8 atoms, 256 k-points, spin-polarised, light settings): 6 s on 16 vCPUs (AMD EPYC).", "r²SCAN relaxation (4 atoms, 512 k-points, 5 steps): 15 s on 4 vCPUs (Intel Xeon).", "r²SCAN relaxation (4 atoms, 3,087 k-points, 4 steps): 9 s on 16 vCPUs (AMD EPYC).", "r²SCAN single point with band energies (4 atoms, 512 k-points, bands at 284 k-points): 12 s on 4 vCPUs (Intel Xeon).", "Together these used 12 vCPU-minutes."]}}